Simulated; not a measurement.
{"formula": "Ni7P4", "space_group": "P-6m2", "property": "electric field gradients and quadrupole couplings", "method": {"name": "r²SCAN", "program": "our DFT code", "known_error": "In our tests on 74 crystals, none a known magnet or with a U, 83 quadrupole couplings lay typically 10% from the measured ones, but small ones can be far off, and in four salts with nearly degenerate d orbitals Fe's Mössbauer splittings were mostly 1.6 to 3 times too large."}, "notes": ["The gradients are for atoms at rest. Vzz is the tensor's principal value of largest size. A coupling is the size of eQVzz/h, for the isotope's tabulated quadrupole moment Q (Stone, IAEA, INDC(NDS)-0833, 2021). A site's number counts its element's sites in the structure's order.", "The gradients are those of the magnetic state, whose order, uneven filling of the orbitals or slight distortion can give a site a gradient or an asymmetry that the structure's symmetry forbids. Where it makes a site's atoms differ, the largest is given. An NQR line leaves out the hyperfine field of that order, which would split it."], "caution": "Some of these results are doubtful; see the notes after them.", "structure": {"cell": {"a": 6.678, "c": 3.231}, "sites": [["Ni", "1a", 0, 0, 0], ["Ni", "3j", 0.5363, 0.4637, 0], ["Ni", "3k", 0.1961, 0.8039, 0.5], ["P", "1c", "1/3", "2/3", 0], ["P", "3k", 0.8267, 0.1733, 0.5]], "relaxed_in": "r²SCAN", "starting_structure": "a calculated one from the Alexandria database"}, "values": {"sites": {"Ni1": {"Vzz_1e21_V_per_m2": 0.53, "asymmetry": 0.79, "Vzz_axis": "along c", "isotope": "61Ni", "quadrupole_coupling_size_MHz": 2.09, "highest_NQR_line_MHz": 1.15}, "Ni2": {"Vzz_1e21_V_per_m2": 2.09, "asymmetry": 0.5, "Vzz_axis": "along c", "isotope": "61Ni", "quadrupole_coupling_size_MHz": 8.18, "highest_NQR_line_MHz": 4.26}, "Ni3": {"Vzz_1e21_V_per_m2": 1.0, "asymmetry": 0.14, "Vzz_axis": "at right angles to c", "isotope": "61Ni", "quadrupole_coupling_size_MHz": 3.92, "highest_NQR_line_MHz": 1.97}, "P1": {"Vzz_1e21_V_per_m2": -1.35, "asymmetry": 0.07}, "P2": {"Vzz_1e21_V_per_m2": -3.6, "asymmetry": 0.05}}}, "ground_state": {"method": "r²SCAN", "program": "our DFT code", "energy_above_hull_meV_per_atom": 95, "magnetic_order": "antiferromagnetic"}, "notes_on_the_results": {"notes": ["By Löwdin's projections, Ni1's d orbitals hold 8.88 electrons, and dxy + dx²−y² − (dxz + dyz)/2 − dz² is +0.07, with z along the axis of Vzz; Ni2's d orbitals hold 8.87 electrons, and dxy + dx²−y² − (dxz + dyz)/2 − dz² is +0.04, with z along the axis of Vzz; Ni3's d orbitals hold 8.90 electrons, and dxy + dx²−y² − (dxz + dyz)/2 − dz² is +0.07, with z along the axis of Vzz. These counts move charge from anions to cations, so they compare only between sites with like neighbours, and to about 0.03 electron. A positive imbalance makes Vzz more positive, but uneven p orbitals, which aren't counted, often outweigh it.", "The gradient at Ni1, Ni2 and Ni3 is less sure than the known error says. In our repeats of gradients over 0.3 × 10²¹ V/m² that passed our other checks, our DFT code's and VASP's sizes differed by over a quarter at 17 of 48 sites of Ni and 12 of 44 of Ir, against 4% of all others.", "At P1 and P2, a coarser mesh of k-points may change the gradient by up to a quarter, or by 0.04 × 10²¹ V/m² where it is small.", "The remaining notes are on the crystal's structure and ground state.", "Only some starts reach its moments, and DFT often gives such a metal moments that the real one lacks, so this one's may not be real."]}, "run_times": {"this_property": ["Our DFT code, r²SCAN single point with electric field gradients, 2 runs (22 atoms, spin-polarised): 1.8 min (330 k-points) and 2.7 min (728 k-points) on 16 vCPUs (AMD EPYC).", "Our DFT code, r²SCAN single point (22 atoms, 480 k-points, spin-polarised): 2.4 min on 16 vCPUs (AMD EPYC).", "Together these used 1.8 vCPU-hours."]}}